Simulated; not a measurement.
{"formula": "SrSc4Si5O17", "space_group": "P2_1/m", "property": "lattice thermal conductivity", "of": {"temperature_K": 600}, "method": {"name": "the phonons' Boltzmann equation with three-phonon, four-phonon and isotope scattering, and wave-like tunnelling between branches, on forces from r²SCAN", "program": "The DFT code, phono3py 4.13 and FourPhonon 1.3, with our own scripts for the force constants", "known_error": "In our test of r²SCAN near 300 K on 44 crystals that are bonded in three dimensions, it lay typically 13% above single crystals' measured values and 50% above polycrystals', and one in ten was off by a factor of 2."}, "notes": ["The crystal is taken as perfectly ordered, and any mixing of its elements on one kind of site, as in a solid solution, would usually lower the conductivity, and greatly if their masses differ widely.", "The conductivity is a mean over directions, for the perfect lattice as it is at 0 K, whether or not that survives to this temperature.", "The force constants were fitted to the forces in 70 randomly displaced supercells, with Born charges found by perturbation theory with r²SCAN.", "The strongest bonds set the cubic forces' share, which says little of a loosely held atom.", "The carriers' medians are weighted by the heat that each mode carries, and that of the free path needn't be the product of the other two. These medians follow whichever modes still carry the heat, so more scattering can raise them.", "Branches are counted from the lowest at each wavevector.", "The phonons' mesh has 75 wavevectors, and a listed mode's share of the heat is that of all its equivalent wavevectors together. The modes nearest Γ also stand for the longer waves that the mesh misses, so their shares, and those of the lowest frequencies, depend on the mesh.", "Tunnelling between branches is in the conductivity, and is left out of the shares of the heat and of the medians.", "An element's sites are numbered in the order in which the structure lists them.", "Wavevectors q are in the reciprocal axes of the conventional cell.", "The remaining notes are on the crystal's structure and ground state.", "The gap in r²SCAN is typically 20 to 30% too narrow, by our tests."], "caution": "Some of these results are doubtful; see the notes after them.", "structure": {"cell": {"a": 5.278, "b": 19.255, "c": 6.565, "beta": 106.56}, "sites": [["Sr", "2e", 0.2322, 0.25, 0.2745], ["Sc", "4f", 0.3042, 0.0381, 0.6124], ["Sc", "4f", 0.3581, 0.6601, 0.0384], ["Si", "2e", 0.0633, 0.25, 0.757], ["Si", "4f", 0.198, 0.0635, 0.0907], ["Si", "4f", 0.234, 0.6328, 0.5154], ["O", "2a", 0, 0, 0], ["O", "2e", 0.3638, 0.25, 0.9084], ["O", "2e", 0.8509, 0.25, 0.8932], ["O", "4f", 0.0239, 0.1833, 0.5979], ["O", "4f", 0.0287, 0.1323, 0.1028], ["O", "4f", 0.092, 0.5595, 0.5352], ["O", "4f", 0.3738, 0.0756, 0.9242], ["O", "4f", 0.3861, 0.0357, 0.3189], ["O", "4f", 0.3896, 0.6707, 0.7339], ["O", "4f", 0.4186, 0.6271, 0.3548]], "relaxed_in": "r²SCAN", "starting_structure": "a calculated one from the Materials Project"}, "values": {"conductivity_W_per_m_K": 2.5, "conductivity_by_axis_W_per_m_K": null, "principal_conductivities_W_per_m_K": null, "isotopically_pure_conductivity_W_per_m_K": 2.5, "conductivity_in_100_nm_grains_W_per_m_K": 2.2, "frequency_below_which_heat_is_carried_in_100_nm_grains_cm-1": {"50%": 75, "90%": 377}, "percent_of_heat_by_the_lowest_three_branches_in_100_nm_grains": 46, "lattice_thermal_diffusivity_mm2_per_s": 0.81, "isochoric_heat_capacity_MJ_per_m3_K": 3.07, "heat_carriers": {"median_free_path_nm": 15, "median_speed_km_per_s": 3.3, "median_lifetime_ps": 4.0, "percent_of_heat_capacity_that_carries_half_the_heat": 0.41}, "frequency_below_which_heat_is_carried_cm-1": {"50%": 63, "90%": 326}, "percent_of_heat_by_frequency_cm-1": {"0 to 100": 70, "100 to 200": 12, "200 to 300": 7, "300 to 400": 4, "400 to 500": 2, "500 to 600": 2, "over 600": 3}, "percent_of_heat_by_branch": {"1": 27, "2": 21, "3": 6, "4": 9, "5": 4, "6": 1, "7 to 162": 32}, "modes_that_carry_the_most_heat": [{"branch": 1, "at": "q = (0, 1/3, 1/5)", "equivalent_wavevectors": 4, "frequency_cm-1": 46, "speed_km_per_s": 3.6, "lifetime_ps": 10, "percent_of_heat": 5.2}, {"branch": 2, "at": "q = (0, 0, 1/5)", "equivalent_wavevectors": 2, "frequency_cm-1": 47, "speed_km_per_s": 4.2, "lifetime_ps": 11, "percent_of_heat": 4.6}, {"branch": 1, "at": "q = (1/5, 0, 0)", "equivalent_wavevectors": 2, "frequency_cm-1": 54, "speed_km_per_s": 3.6, "lifetime_ps": 12, "percent_of_heat": 4.6}, {"branch": 2, "at": "q = (0, 1/3, 1/5)", "equivalent_wavevectors": 4, "frequency_cm-1": 57, "speed_km_per_s": 4.3, "lifetime_ps": 6.3, "percent_of_heat": 4.5}, {"branch": 1, "at": "q = (1/5, 1/3, 0)", "equivalent_wavevectors": 4, "frequency_cm-1": 56, "speed_km_per_s": 3.5, "lifetime_ps": 7.8, "percent_of_heat": 4.5}, {"branch": 4, "at": "q = (0, 1/3, 0)", "equivalent_wavevectors": 2, "frequency_cm-1": 43, "speed_km_per_s": 7.1, "lifetime_ps": 8.7, "percent_of_heat": 4.4}, {"branch": 1, "at": "q = (0, 0, 1/5)", "equivalent_wavevectors": 2, "frequency_cm-1": 43, "speed_km_per_s": 4.0, "lifetime_ps": 12, "percent_of_heat": 4.3}, {"branch": 2, "at": "q = (0, 1/3, 0)", "equivalent_wavevectors": 2, "frequency_cm-1": 28, "speed_km_per_s": 4.9, "lifetime_ps": 18, "percent_of_heat": 4.3}], "heat_capacity_weighted_anharmonic_linewidth_percent_of_frequency": 3.9, "cubic_forces_at_classical_thermal_displacements_percent_of_harmonic": 19, "four_phonon_percent_of_heat_carrying_phonons_scattering": 15, "tunnelling_percent_of_conductivity": 40}, "ground_state": {"method": "r²SCAN", "program": "dft", "energy_above_hull_meV_per_atom": 0, "magnetic_order": "none"}, "notes_on_the_results": {"notes": ["The direction of the lowest principal value lies 36° from a.", "The values by direction aren't settled, since the mesh of phonons is too coarse for them.", "The conductivity would be 15% higher without four-phonon scattering, and unchanged in the relaxation-time approximation.", "Our own correction for the longest sound waves, which phono3py's mesh samples poorly, gives 10% of the conductivity.", "The grains' walls are taken to scatter every phonon. The conductivity in grains includes 0.99 W/(m K) of tunnelling, which was calculated again with the walls' scattering added to the modes' widths.", "Tunnelling isn't calculated again for the mean values without four-phonon scattering and with one isotope of each element, but is held at 0.99 W/(m K).", "By the fitted force constants, the lowest optical mode at Γ is 47 cm⁻¹, with 46% of its kinetic energy on O, 28% on Sc (19% on Sc1) and 20% on Si (12% on Si2); and the lowest mode of the waves that double the cell, at q = (0, 1/2, 0), is 29 cm⁻¹, moving the atoms mostly along c, with 41% of its kinetic energy on O, 27% on Sc (14% on Sc1 and 13% on Sc2), 20% on Si and 12% on Sr. Under 40 cm⁻¹ the fit can be off by tens of cm⁻¹, and can hide a weak instability. A mode can be low because its atoms are heavy, so these shares needn't show which atom is held most loosely.", "A separate calculation of its harmonic spectrum, by frozen waves, found no imaginary mode at its own wavevectors."]}, "run_times": {"this_property": ["Drawing of randomly displaced supercells: 8 s on 4 vCPUs (AMD EPYC).", "r²SCAN single point, 74 runs: from 10 s (162 atoms, 2 k-points) to 67 s (270 atoms, 3 k-points) on 16 vCPUs (AMD EPYC), summing to 41 min.", "r²SCAN DFPT permittivity and Born charges with their ground state (54 atoms, 20 k-points, further k-points of its own for the field's response): 38 s on 16 vCPUs (AMD EPYC).", "phono3py and FourPhonon, phonon Boltzmann transport with three-phonon scattering and randomly sampled four-phonon processes, after a fit of force constants to given forces (54 atoms, 75 three-phonon q-points): 27 min on 16 vCPUs (AMD EPYC).", "Together these used 18 vCPU-hours."]}}